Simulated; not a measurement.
{"formula": "SrMoO4", "space_group": "I4_1/a", "property": "relaxed structure and ground state", "method": {"name": "LDA", "program": "dft", "in_general": "The crystal is relaxed with density functional theory in a plane-wave PAW code, using LDA, the local density approximation, with spin. DFT starts from a learned potential's guess (PET-MAD or PET-OMat) where that lies near the starting structure, and from the starting structure too where the guess goes far. A few collinear magnetic orders are tried wherever a moment survives, and the relaxation keeps the starting symmetry unless such an order lowers it. All this is at 0 K, for perfectly ordered crystals, without zero-point energy, spin–orbit coupling, a Hubbard U or long-range dispersion forces.", "caveats": ["Its PAW files were made for PBE, and in tests two programs' LDA formation energies typically differed by 0.01 eV per atom, and by 0.02 in oxides."]}, "structure": {"origin_choice": 2, "cell": {"a": 5.316, "c": 11.643}, "sites": [["Sr", "4a", 0, 0.25, 0.125], ["Mo", "4b", 0, 0.25, 0.625], ["O", "16f", 0.1458, 0.0142, 0.7088]], "relaxed_in": "LDA", "starting_structure": "a measured one from the Crystallography Open Database", "before_relaxation": {"space_group": "I4_1/a", "origin_choice": 2, "cell": {"a": 5.395, "c": 12.026}, "sites": [["Sr", "4a", 0, 0.25, 0.125], ["Mo", "4b", 0, 0.25, 0.625], ["O", "16f", 0.1354, 0.0127, 0.7067]]}}, "values": {"volume_Å3_per_atom": 13.71, "density_g_per_cm3": 5.0, "formation_energy_eV_per_atom": -2.852, "band_gap_eV": 3.71, "least_direct_gap_eV": 3.71, "magnetic_order": "none"}, "measured": ["Measured at an unlisted temperature: a = 5.395 Å and c = 12.026 Å (Bernuy-Lopez et al., Chemistry of Materials, 2007; COD 4001303). The relaxed volume is 6.0% smaller. In the measured cell, the relaxed fractional coordinates put every atom within 0.07 Å of its measured place."], "notes_on_the_results": {"notes": ["Relaxed SrMoO₄: space group I4_1/a, 12 atoms in the primitive cell, 13.71 Å³ per atom, 5.00 g/cm³", "Neighbours: Sr has 8 O (4 at 2.51 and 4 at 2.54 Å) [SrO₈ triangular dodecahedron]. Mo has 4 O at 1.77 Å [MoO₄ tetrahedron]. O has 1 Mo at 1.77 Å and 2 Sr at 2.51 and 2.54 Å. The shortest Sr–Mo distance is 3.76 Å, Sr–Sr 3.94 Å and Mo–Mo 3.94 Å.", "Formation energy: −2.852 eV per atom, from fcc Sr (space group Fm-3m), bcc Mo (space group Im-3m) and O₂ molecules.", "Magnetism: no moments survive from a start with parallel spins.", "Band gap (LDA): 3.71 eV, direct, at Γ."]}, "run_times": {"this_calculation": ["LDA single point, 2 runs (12 atoms): 9 s (245 k-points) and 14 s (75 k-points, spin-polarised) on 4 vCPUs (Intel Xeon).", "LDA relaxation (12 atoms, 75 k-points, 6 steps): 13 s on 4 vCPUs (Intel Xeon).", "LDA single point with band energies, 2 runs (12 atoms, 75 k-points): 2 s (bands at 3 k-points) and 7 s (bands at 80 k-points) on 4 vCPUs (Intel Xeon).", "Together these used 3.0 vCPU-minutes."]}}